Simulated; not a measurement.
{"formula": "Sn3TeSe8", "space_group": "R-3m", "property": "point defect", "of": {"defect": "interstitial H"}, "method": {"name": "HSE06 supercell at one k-point, with the atoms held where r²SCAN+rVV10 left them after a search in PBEsol, and corrected for its size", "program": "VASP 6.6.1, with our DFT code for the band gap and the permittivities, and pydefect 0.10.1 for the correction", "known_error": "Hydrogen's levels were 0.09 eV from measured ones on average in eight semiconductors; those tests had no host whose gap r²SCAN closes."}, "notes": ["Charges from +1 to −1 were calculated, in a supercell of 48 atoms whose images lie 10.9 Å apart. There, at one mean-value k-point, away from Γ, VASP relaxed eleven defect structures with PBEsol, and then, with r²SCAN+rVV10, the best at each charge that the defect held. A relaxation stops, often at its first step in the second functional, once it is predicted to gain under 4 meV more in the first or 8 meV in the second, and that gain is counted. One that runs out of steps may have up to 50 meV left. The size correction (after Kumagai and Oba) uses a static permittivity of 7 to 35 by axis, from our DFT code's perturbation theory with r²SCAN. That functional gives this crystal next to no gap, so the permittivity is a rough one, from a coarse k-mesh that avoids the points of high symmetry.", "A shallow level's depth isn't the hybrid's own, since the model takes its mass and permittivity from the study in r²SCAN."], "caution": "Some of these results are doubtful; see the notes after them.", "structure": {"cell": {"a": 7.705, "c": 18.905}, "sites": [["Sn", "9d", 0.5, 0, 0.5], ["Te", "3b", 0, 0, 0.5], ["Se", "6c", 0, 0, 0.2492], ["Se", "18h", 0.1618, 0.8382, 0.0815]], "relaxed_in": "r²SCAN+rVV10", "starting_structure": "a calculated one from the Alexandria database"}, "values": {"host_band_gap_eV": 0.3, "stable_charges": [1, 0], "transition_levels": [{"charges": "+1/0", "above_valence_band_eV": 0.29, "below_conduction_band_eV": 0.01, "kind": "shallow donor"}]}, "ground_state": {"method": "r²SCAN+rVV10", "program": "our DFT code", "energy_above_hull_meV_per_atom": 14, "magnetic_order": "none"}, "notes_on_the_results": {"notes": ["VASP then ran HSE06 on two of the defect's structures and on the perfect cell, with the atoms held. Those are the states that were stable in r²SCAN or might become so, and the hybrid hasn't tested any other charge. The valence-band top is the perfect cell's highest level, moved by r²SCAN's step from its k-point to the true top, and the gap of 0.3 eV is HSE06's by our DFT code. Spin–orbit coupling is left out, and may narrow that gap by up to a few tenths of an eV.", "As the Fermi level rises through the gap, the defect's charge goes from +1 to 0. (+1/0) is shallow: no deeper state of its electron was found, and a hydrogen-like model with a calculated band mass of 0.37 free-electron masses binds it by roughly 0.012 eV. No negative state was found to be stable in the gap.", "Counting from the valence-band top, the study from r²SCAN+rVV10's energies, in the same gap, has (+1/0) shallow, about 0.012 eV from the conduction-band bottom by a hydrogen-like model.", "At a charge of +1, it has 1 Se at 1.50 Å.", "In HSE06 some of the charge is in a band at a charge of 0, so that state is left out.", "These further numbers aren't settled. A state at a charge of 0 isn't counted, since some of the charge is in a band. If it is counted, then by HSE06's own states, at +1 and 0, (+1/0) lies 0.48 eV inside the conduction band. The energy of so spread an electron depends on the cell. At its one k-point, the perfect crystal's lowest empty level lies 0.66 eV above the conduction-band bottom, and the electron gains up to 0.10 eV by exchange with itself.", "Only its likeliest places were calculated, so a lower one may have been missed. With so narrow a gap in r²SCAN the bands are far from parabolic, so the band mass is rough, and so is a shallow level's depth. Only the nearest neighbours are listed, so longer bonds may be left out.", "In r²SCAN+rVV10 the crystal's bands meet or nearly do, so its step to the valence-band top is rough.", "The remaining notes are on the crystal's structure and ground state.", "The crystal's relaxation began in space group C2/m with 12 atoms in the primitive cell, and ended within 0.03 Å of the higher symmetry of space group R-3m.", "The ground state's bands, in r²SCAN+rVV10, touch or overlap only slightly, and that functional can close a real gap."]}, "run_times": {"this_property": ["Our DFT code, r²SCAN single point, 2 runs (12 atoms): 13 s (3×3×3 k-mesh) and 33 s (5×5×5 k-mesh) on 4 vCPUs (Intel Xeon).", "Our DFT code, r²SCAN single point (12 atoms, 300 k-points): 24 s on 16 vCPUs (Intel Xeon).", "Our DFT code, r²SCAN single point with band energies, 3 runs (12 atoms, 5×5×5 k-mesh): from 11 s (bands at 30 k-points) to 26 s (bands at 240 k-points) on 16 vCPUs (Intel Xeon), summing to 50 s.", "Our DFT code, r²SCAN single point with band energies (12 atoms, 4×4×4 k-mesh, bands at 4 k-points): 20 s on 4 vCPUs (Intel Xeon).", "Our DFT code, HSE06 single point with band energies (12 atoms, 48 k-points, bands at 2 k-points): 3.5 min on 16 vCPUs (Intel Xeon).", "Our DFT code, r²SCAN DFPT permittivity and Born charges with their ground state (12 atoms, 3×3×3 k-mesh): 4.4 min on 16 vCPUs (Intel Xeon).", "Our DFT code, r²SCAN DFPT Γ-point phonons with their ground state (12 atoms, 3×3×3 k-mesh): 14 min on 16 vCPUs (Intel Xeon).", "pydefect, finite-size charge corrections, 12 runs: 2 to 4 s each on 4 vCPUs, summing to 29 s.", "Its runs, timed or not, include those on the perfect crystal, and the semilocal search for the defect's structures."]}}